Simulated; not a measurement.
{"formula": "TaWCo6", "space_group": "P-6m2", "property": "plasma frequency and Fermi velocity", "method": {"name": "r²SCAN", "program": "The DFT code and BoltzTraP2 26.3.1", "known_error": "In our tests on 28 metals, its plasma frequencies missed the measured ones by 13% in the median and were mostly too high, most of all in the magnets Fe and FeSn, at 1.7 and 2.6 times the measured."}, "notes": ["BoltzTraP2 interpolated the bands from 476 irreducible k-points. The sums over the Fermi surface are at 300 K, without spin–orbit coupling, averaged over magnetic domains. The plasma frequency is Drude's, unscreened. All electrons are taken to have one mean free path λ, which isn't calculated. Correlations that make electrons heavier are left out.", "These are the figures of the magnetic order that is given, and can change much with that order.", "The remaining notes are on the crystal's structure and ground state.", "r²SCAN puts the magnetic metals Cr, Fe and Co too low in energy beside many of their compounds, so one that has been made can seem unstable, most of all where that element is among its competing phases.", "r²SCAN can give a metal moments that are too large, or that the real one lacks, and can choose the wrong order."], "caution": "The crystal's structure or ground state is in some doubt; see the notes after the results.", "structure": {"cell": {"a": 5.099, "c": 4.169}, "sites": [["Ta", "1a", 0, 0, 0], ["W", "1d", "1/3", "2/3", 0.5], ["Co", "3j", 0.5039, 0.4961, 0], ["Co", "3k", 0.8262, 0.1738, 0.5]], "relaxed_in": "r²SCAN", "starting_structure": "a calculated one, made by putting other elements into a structure from the Materials Project or the Crystallography Open Database and relaxing it with the learned potential PET-OMat"}, "values": {"plasma_frequency_eV": 2.85, "rms_fermi_velocity_1e5_m_per_s": 2.73, "resistivity_times_mean_free_path_1e-16_ohm_m2": 18.5, "lowest_plasma_frequency_eV": 2.65, "highest_plasma_frequency_eV": 2.94, "resistivity_times_mean_free_path_along_best_axis_1e-16_ohm_m2": 17.6, "resistivity_times_mean_free_path_along_worst_axis_1e-16_ohm_m2": 20.6}, "ground_state": {"method": "r²SCAN", "program": "dft", "energy_above_hull_meV_per_atom": 56, "magnetic_order": "antiferromagnetic", "kind_of_order_is_decided_in_this_method": false}, "notes_on_the_results": {"notes": ["The plasma frequency is 2.94 eV in the ab plane and 2.65 along c, with a root mean square of 2.85. On their own k-mesh, these sums have 0.49 states per eV and atom at the Fermi level.", "The resistivity times λ is 17.6 × 10⁻¹⁶ Ω m² in the ab plane and 20.6 along c, with a harmonic mean of 18.5.", "The remaining notes are on the crystal's structure and ground state.", "The magnetic order is undecided, since the lowest states are too close to rank with confidence.", "In its magnetic order, a distortion shifts atoms by up to 0.03 Å, which is averaged out in the structure that is given."]}, "run_times": {"this_property": ["r²SCAN single point with band energies, 6 runs (16 atoms, 600 k-points, spin-polarised): from 54 s (bands at 80 k-points) to 2.2 min (bands at 320 k-points) on 16 vCPUs (AMD EPYC), summing to 9.4 min.", "BoltzTraP2, band interpolation and Boltzmann transport, 3 runs (16 atoms): from 6 s (20 bands, 210 irreducible k-points) to 9 s (24 bands, 476 irreducible k-points) on 4 vCPUs (Intel Xeon), summing to 24 s.", "Together these used 2.5 vCPU-hours."]}}